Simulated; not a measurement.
{"fragment": "Al(N(CH3)2)", "formula": "AlC2H6N", "face": "θ-CuAl₂(001)", "about": "Part of a network of reactions for the thermal atomic layer deposition of CuAl2 on itself. The slab was cut from the crystal at rev-vdW-DF2's lattice (a = 6.044, c = 4.870 Å), and is 7.1 Å thick, with its lowest 55% of atoms held and Al outermost. In rev-vdW-DF2 it had the lowest surface energy of 29 endings of 9 low-index faces that aren't polar, each in its smallest cell, at chemical potentials midway between those of the film's equilibria with its two neighbouring solids. In rev-vdW-DF2's tests of this slab with Cl, CO and an adatom, a finer k-mesh than the energies' moved an energy of adsorption by up to 0.07 eV (5.8%), a wider cell (where the site was the same) by 0.02 eV (1.8%), and more held layers by 0.10 eV (8.0%), where the percentages are of those energies' mean size. The film is taken to be this form of the crystal, though it may grow in another, or be amorphous.", "method": "Plane-wave PAW DFT. rev-vdW-DF2 made the structures and vibrations, from starts that learned potentials proposed, and r²SCAN+rVV10, optB88-vdW and RPBE are single points on those structures. optB88-vdW is close kin to rev-vdW-DF2, so their agreement shows little, and RPBE has no dispersion, so it binds large fragments too weakly. A star marks what is adsorbed. Each fragment is alone in its cell on a clean face, where a film that grows is crowded and rough. Energies are electronic, with no zero-point energy unless they say so. The slab is Al64Cu24, with its lowest 48 atoms held, in a cell of 1.46 nm² by 25 Å, with a dipole correction. Its k-mesh is 3×3 for structures and 3×3 for energies, which are extrapolated from a Gaussian smearing of 0.2 eV. Each energy had a search for lower electronic states. rev-vdW-DF2's also tested for a magnet, and the other methods have spin only where it found one. Free molecules and solids were relaxed in rev-vdW-DF2 too, in cells and meshes of their own, and each method has one cutoff for them and the slab. Atoms count as bonded within 1.22 times the sum of their covalent radii plus 0.1 Å, and hollows of different stacking aren't told apart. Wavenumbers are with the slab held still, so by the reduced mass the stretch of a bond to one of its atoms is too low, by up to about half where that atom is much the lighter.", "search": "The learned potential PET-MAD relaxed 112 starts, which were made by docking it at random sites. It then tried 64 changes to the lowest. Another learned potential relaxed 144 more starts. DFT relaxed 4 of the proposed structures.", "known_errors": ["Against 9 binding energies of H, O and small molecules on Ru, Rh and Ir, derived from measurements, the mean absolute error was 0.33 eV (29% of the mean size) in rev-vdW-DF2, 0.49 (43%) in r²SCAN+rVV10, 0.33 (29%) in optB88-vdW and 0.29 (25%) in RPBE. In rev-vdW-DF2, all of them were too strong. RPBE's error is mostly that of NH₃ and two alkanes, which it binds too weakly or not at all. In rev-vdW-DF2, 7 differences between them of over 0.2 eV (0.61 on average) were 25% off, and 100% had the right sign. So rev-vdW-DF2 missed our pass mark (0.2 eV and 25%, with differences under 50% off and 85% right in sign). Trends between faces are barely tested. No measured case had a halogen, a precursor or a large ligand, or was on Mo or a compound.", "In all 26 whole reactions that were checked against tabulated enthalpies (of metal halides, carbonyls and RuO₄), all four methods put the way from the gaseous precursor to the film too far uphill, by a mean 1.6 to 1.9 eV a molecule (47% to 57% of the mean size). Their spread doesn't show this error, and how it's shared among the steps is unknown.", "A random 75 early fragments were searched again, about three times as hard and from another seed. In rev-vdW-DF2 that found a state over 0.1 eV lower (3% of a mean formation energy) in 6 of them, by at most 0.8 eV. The larger ones among them had had about 50 to 65 starts on PET-MAD, where later ones have 112."], "formation_energy_eV": {"reaction": "Al(solid) + 2 CH4(g) + NH3(g) → Al(N(CH3)2)* + 2.5 H2(g)", "rev-vdW-DF2": 0.95, "r²SCAN+rVV10": 1.23, "optB88-vdW": 0.8, "RPBE": 1.97, "range": "1.17 eV, 95% of their mean size (0.43 eV without RPBE)", "signs": "agree"}, "in_rev-vdW-DF2": {"bonded": "Al to 4 Al and 1 Cu; N to 1 Al", "bonds_to_the_slab_Å": {"Al1–Cu(s)": [2.59], "Al1–Al(s)": [2.66, 2.67, 2.8, 2.81], "N6–Al(s)": [2.02]}, "own_bonds_Å": {"Al1–N6": 2.01, "C2–N6": 1.48, "N6–C7": 1.48}, "bader_charge_e": -0.25, "bader_charges_e": {"Al1": 0.68, "C2": 0.29, "N6": -1.51, "C7": 0.29}, "work_function_eV": {"clean": 4.06, "with_it": 3.75}, "d_band_centre_of_the_bonded_atoms_when_clean_eV": -3.8, "largest_move_of_a_slab_atom_Å": 0.34, "poses_and_their_eV_above_it_on_the_structures_mesh": [["Al to 4 Al and 1 Cu; N to 1 Al", 0.0], ["Al to 3 Al; N to 1 Al", 0.1], ["Al to 3 Al; N to 1 Al", 0.21]], "structure_Å": "Al1 0.00 0.00 1.61; C2 -0.08 -2.55 3.05; H3 0.35 -3.55 3.21; H4 -1.04 -2.66 2.54; H5 -0.26 -2.08 4.03; N6 0.84 -1.70 2.25; C7 2.10 -1.57 3.02; H8 1.89 -1.17 4.03; H9 2.79 -0.87 2.52; H10 2.60 -2.55 3.13; Cu(s) -0.01 -0.22 -0.97; Al(s) -2.10 -1.12 0.13; Al(s) -1.07 1.96 0.17; Al(s) 1.00 -2.28 0.31; Al(s) 2.04 0.93 0.16"}, "run_times": ["a search for a fragment's poses with the learned potential PET-MAD (98 atoms): 475 s on 16 vCPUs (AMD EPYC).", "relaxations with a learned potential, and not DFT (98 atoms): 21 s on one shared H100.", "rev-vdW-DF2 relaxation of a slab, 5 runs (88 to 98 atoms): 45 to 473 s each on 16 vCPUs (AMD EPYC, Intel Xeon).", "rev-vdW-DF2 single point on a slab, with a search for lower electronic states, 3 runs (88 to 98 atoms): 29 to 332 s each on 16 vCPUs (AMD EPYC).", "r²SCAN+rVV10 single point on a slab, with a search for lower electronic states, 2 runs (88 to 98 atoms): 112 to 353 s each on 16 vCPUs (AMD EPYC, Intel Xeon).", "optB88-vdW single point on a slab, with a search for lower electronic states, 2 runs (88 to 98 atoms): 32 to 77 s each on 16 vCPUs (AMD EPYC, Intel Xeon).", "RPBE single point on a slab, with a search for lower electronic states, 2 runs (88 to 98 atoms): 34 to 93 s each on 16 vCPUs (AMD EPYC, Intel Xeon).", "rev-vdW-DF2 force constants of an adsorbate by finite differences in the DFT code, 2 runs (98 atoms): 1,477 to 2,582 s each on 16 vCPUs (Intel Xeon)."]}